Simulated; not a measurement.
{"formula": "Sr6TiO8", "space_group": "Fm-3m", "property": "point defect", "of": {"defect": "Li on Sr's site"}, "method": {"name": "r²SCAN supercell at one k-point, searched from several starting structures in PBEsol, corrected for its size, and set against HSE06's band edges", "program": "VASP 6.6.1, with our DFT code for the band edges and the permittivity, and pydefect 0.10.1 for the correction", "known_error": "Twenty-four acceptors' levels were 0.26 eV from measured ones on average, and mostly too deep, and localised holes were up to 0.8 eV too deep; formation energies were 0.5 eV off for Schottky and Frenkel pairs, nearly all in halides, and a like calculation of neutral oxygen vacancies was 0.8 eV off."}, "notes": ["Charges from +1 to −1 were calculated, in a supercell of 60 atoms whose images lie 10.0 Å apart. There, at one mean-value k-point, away from Γ, VASP relaxed eleven defect structures with PBEsol, and then, with r²SCAN, the best at each charge that the defect held. A relaxation stops, often at its first step in the second functional, once it is predicted to gain under 4 meV more in the first or 8 meV in the second, and that gain is counted. One that runs out of steps may have up to 50 meV left. The size correction (after Kumagai and Oba) uses a static permittivity of 21.", "The remaining notes are on the crystal's structure and ground state.", "In a wide-gap oxide of Ti, V, Nb, Ta, Mo or W, the gap in r²SCAN is typically 0 to 15% below the measured edge of absorption, by our tests."], "caution": "Some of these results are doubtful; see the notes after them.", "structure": {"cell": {"a": 10.024}, "sites": [["Sr", "24d", 0, 0.25, 0.25], ["Ti", "4a", 0, 0, 0], ["O", "8c", 0.25, 0.25, 0.25], ["O", "24e", 0.203, 0, 0]], "relaxed_in": "r²SCAN", "starting_structure": "a guess, made by putting other elements into a structure that a learned potential had relaxed, and scaling its cell"}, "values": {"host_band_gap_eV": 4.75, "stable_charges": [1, 0, -1], "transition_levels": [{"charges": "+1/0", "above_valence_band_eV": null, "below_conduction_band_eV": null}, {"charges": "0/-1", "above_valence_band_eV": 1.1, "below_conduction_band_eV": 3.64, "kind": "hole localised at the defect"}], "formation_energy_with_fermi_level_at_valence_band_top_eV": {"+1": 0.53, "0": 1.29, "-1": 2.39}, "formation_energy_with_fermi_level_in_mid_gap_eV": 0.02, "growth_for_these_energies": {"favours_the_defect": "most", "chemical_potentials_from_elements_at_0_K_eV": {"Li": -2.42, "Sr": -4.85}, "in_equilibrium_with": ["the phases into which the crystal would decompose, in its place", "O₂ gas at 1000 K and 1 bar", "solid SrO from the Materials Project", "solid Li₂O from the Materials Project"]}, "unpaired_electrons": {"+1": 0, "0": 1, "-1": 0}, "capture_of_a_carrier": {"charge_before": 0, "captures": "electron", "zero_phonon_line_eV": 3.64, "relaxation_energy_eV": 1.21, "mean_phonon_energy_meV": 49, "huang_rhys_factor": 24.5, "classical_barrier_to_nonradiative_capture_eV": 1.22, "emission_peak_if_radiative_eV": 2.43, "emission_width_at_300_K_eV": 0.67}}, "ground_state": {"method": "r²SCAN", "program": "our DFT code", "energy_above_hull_meV_per_atom": 74, "magnetic_order": "none"}, "notes_on_the_results": {"notes": ["Aligned by the mean electrostatic potential, HSE06's valence-band top lies 0.73 eV below r²SCAN's, and its conduction-band bottom 0.30 eV above r²SCAN's, whose gap is 3.71 eV with the supercell's settings. Unless it is said below, a deep level stays put while those edges move, so its depth changes by that edge's shift.", "The level (+1/0) isn't settled, since if the localised hole comes out too deep, it comes out too near the valence band. The crossing (+1/−1) doesn't depend on that, and lies 0.93 eV above the valence-band top. At the level (0/−1) the hole is localised on a pair of O that were 2.83 Å apart. Its energy is taken from the orbital that it empties, in the distorted cell with that orbital filled, since r²SCAN would spread it out, and moves with the valence-band top from r²SCAN to HSE06.", "At a charge of −1, it has 3 O at 1.95 to 2.18 Å, where Sr had 6 O at 2.51 to 2.55 Å (of which 3 O are now 3.03 to 3.37 Å away), and lies 0.8 Å off the site. At a charge of +1, it has 4 O at 1.95 to 2.31 Å, where Sr had 6 O at 2.51 to 2.55 Å (of which 2 O are now 3.14 to 3.53 Å away), and lies 0.8 Å off the site, and one O atom has moved 2.6 Å off its site, and two O have formed a bond of 1.49 Å. At a charge of 0 the defect has the localised hole. It is shared by two O, which close from 2.83 to 2.52 Å and hold 50% and 39% of its orbital.", "These energies put the crystal 74 meV per atom above its competing phases of other formulas, so it is taken as level with them, which narrows the chemical potentials' range or fixes them.", "At a charge of 0 the defect can capture an electron from the conduction-band bottom, which frees 3.64 eV. The atoms then move, by 2.8 amu^½ Å in mass-weighted distance, and give 1.21 eV to phonons, so the emission peaks at 2.43 eV. Of that relaxation, 0.42 eV is the correction for the cell's size, mostly for the ions' polarisation beyond it. The motion and its forces are only those within the cell. By the forces that set off that motion, the phonons' mean energy is 49 meV, and so the Huang–Rhys factor is 25. That makes the band 0.58 eV wide at half its height in the cold, and 0.67 eV at 300 K. The two states' parabolas cross 1.2 eV up, which is the classical barrier to capture without light. Any error in HSE06's gap passes into these energies. Stiff modes rule the phonons' mean energy, so the Huang–Rhys factor is a lower bound. The electron is taken from its band's edge, though by this method it first traps itself in this crystal, by 0.81 eV, which would lower the zero-phonon line by as much. In our tests in GaN, this method's emission peaks were 0.15 to 0.9 eV too low.", "By this method a hole also traps itself in the perfect crystal, by 0.67 eV, so no more than the rest of its depth binds it to the defect.", "These numbers aren't settled, and are only for information. Counted from the valence-band top, the runs put the level (+1/0) at 0.76 eV.", "O₂ is taken as no richer than at 1000 K and 1 bar, and all else is at 0 K. With the Fermi level less than 2.36 eV below the conduction-band bottom its energy is below zero, so it would form until it had pushed the Fermi level back. No growth is in equilibrium with so unstable a crystal. Its own atoms' chemical potentials are on average 0.07 eV higher than those that are used, and one element's may be many times that, which would shift the formation energies, but not the levels.", "The charge 0 is stable by only 0.17 eV, which is within this method's error, so it may not be stable at all. This Li has no valence electron left to give once the defect's charge is −1, so at +1 the further holes are on the host's atoms. Only the nearest neighbours are listed, so longer bonds may be left out. In such a compound of Ti, HSE06's gap may be too wide as well as too narrow, and the levels' depths err with it. The edges' error also passes into the formation energies of charged states, and of those with a shallow or localised carrier."]}, "run_times": {"this_property": ["Our DFT code, r²SCAN single point (15 atoms, 4×4×4 k-mesh): 6 s on 4 vCPUs (AMD EPYC).", "Our DFT code, HSE06 single point with band energies (15 atoms, 3×3×3 k-mesh, bands at 1 k-point): 20 s on 16 vCPUs (AMD EPYC).", "Our DFT code, r²SCAN single point with band energies (15 atoms, 4×4×4 k-mesh, bands at 4 k-points): 7 s on 4 vCPUs (AMD EPYC).", "Our DFT code, r²SCAN DFPT Γ-point phonons, permittivity and Born charges with their ground state (15 atoms, 4×4×4 k-mesh, further k-points of its own for the field's response): 46 s on 16 vCPUs (AMD EPYC).", "pydefect, finite-size charge corrections, 21 runs: 2 to 5 s each on 4 vCPUs (AMD EPYC), summing to 60 s.", "Its runs, timed or not, include those on the perfect crystal, and any on an element, but not those behind its hull of competing phases."]}}